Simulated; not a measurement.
{"fragment": "CH3CHCH2", "formula": "C3H6", "face": "Ir(100)", "about": "Part of a network of reactions for the thermal atomic layer deposition of Ir on itself. The slab was cut from the crystal at rev-vdW-DF2's lattice (a = 3.859 Å), and is 7.7 Å thick, with its lowest 60% of atoms held. In rev-vdW-DF2 its surface energy is 22% above that of the lowest face that was tried, (111). In rev-vdW-DF2's tests of this slab with Cl, CO and an adatom, a finer k-mesh than the energies' moved an energy of adsorption by up to 0.009 eV (0.5%), a wider cell (where the site was the same) by 0.02 eV (0.9%), and more held layers by 0.06 eV (3.3%), where the percentages are of those energies' mean size. This face is as it was cut. A real clean Ir(100) takes on a denser, nearly hexagonal top layer, which many adsorbates undo, and which wasn't calculated.", "method": "Plane-wave PAW DFT. rev-vdW-DF2 made the structures and vibrations, from starts that learned potentials proposed, and r²SCAN+rVV10, optB88-vdW and RPBE are single points on those structures. optB88-vdW is close kin to rev-vdW-DF2, so their agreement shows little, and RPBE has no dispersion, so it binds large fragments too weakly. A star marks what is adsorbed. Each fragment is alone in its cell on a clean face, where a film that grows is crowded and rough. Energies are electronic, with no zero-point energy unless they say so. The slab is Ir80, with its lowest 48 atoms held, in a cell of 1.19 nm² by 25 Å, with a dipole correction. Its k-mesh is 2×2 shifted for structures and 3×3 shifted for energies, which are extrapolated from a Gaussian smearing of 0.2 eV. Each energy had a search for lower electronic states. rev-vdW-DF2's also tested for a magnet, and the other methods have spin only where it found one. Free molecules and solids were relaxed in rev-vdW-DF2 too, in cells and meshes of their own, and each method has one cutoff for them and the slab. Atoms count as bonded within 1.22 times the sum of their covalent radii plus 0.1 Å, and hollows of different stacking aren't told apart. Wavenumbers are with the slab held still, so by the reduced mass the stretch of a bond to one of its atoms is too low, by up to about half where that atom is much the lighter.", "search": "The learned potential PET-MAD relaxed 112 starts, which were made by docking it at random sites. It then tried 64 changes to the lowest. Another learned potential relaxed 144 more starts. DFT relaxed 5 of the proposed structures.", "known_errors": ["Against 9 binding energies of H, O and small molecules on Ru, Rh and Ir, derived from measurements, the mean absolute error was 0.33 eV (29% of the mean size) in rev-vdW-DF2, 0.49 (43%) in r²SCAN+rVV10, 0.33 (29%) in optB88-vdW and 0.29 (25%) in RPBE. In rev-vdW-DF2, all of them were too strong. RPBE's error is mostly that of NH₃ and two alkanes, which it binds too weakly or not at all. In rev-vdW-DF2, 7 differences between them of over 0.2 eV (0.61 on average) were 25% off, and 100% had the right sign. So rev-vdW-DF2 missed our pass mark (0.2 eV and 25%, with differences under 50% off and 85% right in sign). Trends between faces are barely tested. No measured case had a halogen, a precursor or a large ligand, or was on Mo or a compound.", "A random 75 early fragments were searched again, about three times as hard and from another seed. In rev-vdW-DF2 that found a state over 0.1 eV lower (3% of a mean formation energy) in 6 of them, by at most 0.8 eV. The larger ones among them had had about 50 to 65 starts on PET-MAD, where later ones have 112."], "first_starts_that_became_something_else_on_PET-MAD": {"CH3CCH2* + H*": 2, "CH3CHCH* + H*": 1}, "adsorption_energy_eV": {"reaction": "CH3CHCH2(g) → CH3CHCH2*", "rev-vdW-DF2": -1.69, "r²SCAN+rVV10": -1.95, "optB88-vdW": -1.65, "RPBE": -0.69, "range": "1.26 eV, 84% of their mean size (0.30 eV without RPBE)", "signs": "agree"}, "formation_energy_eV": {"reaction": "3 CH4(g) → CH3CHCH2* + 3 H2(g)", "rev-vdW-DF2": 1.15, "r²SCAN+rVV10": 1.22, "optB88-vdW": 1.16, "RPBE": 2.34, "range": "1.19 eV, 81% of their mean size (0.07 eV without RPBE)", "signs": "agree"}, "desorption": {"about": "Whole, by detailed balance with an ideal gas, assuming that every collision sticks with no barrier, on 15 sites a nm². It may react sooner. The adsorbate's atoms vibrate harmonically on a rigid slab, with imaginary modes and those under 50 cm⁻¹ raised to that, which understates the entropy of what is loosely bound.", "°C": [200, 300, 400], "rev-vdW-DF2_zero_point_change_on_adsorbing_eV": 0.02, "free_energy_of_adsorption_at_10_Pa_eV": {"rev-vdW-DF2": [-0.38, -0.11, 0.15], "r²SCAN+rVV10": [-0.65, -0.38, -0.12], "optB88-vdW": [-0.34, -0.07, 0.19], "RPBE": [0.61, 0.88, 1.14]}, "log10_rate_constant_per_s": {"rev-vdW-DF2": [0.0, 3.0, 5.1], "r²SCAN+rVV10": [-2.8, 0.7, 3.1], "optB88-vdW": [0.5, 3.4, 5.4], "RPBE": [10.6, 11.8, 12.6], "range": [13.4, 11.1, 9.5], "range_without_RPBE": [3.3, 2.7, 2.3]}}, "in_rev-vdW-DF2": {"bonded": "C to 1 Ir (×2)", "bonds_to_the_slab_Å": {"C1–Ir(s)": [2.14], "C4–Ir(s)": [2.16]}, "own_bonds_Å": {"C1–H2": 1.1, "C1–H3": 1.1, "C1–C4": 1.49, "C4–H5": 1.1, "C4–C6": 1.52, "C6–H7": 1.11, "C6–H8": 1.11, "C6–H9": 1.1}, "bader_charge_e": -0.06, "bader_charges_e": {"C1": -0.12, "H2": 0.04, "H3": 0.03, "C4": -0.08, "H5": 0.03, "C6": 0.02, "H7": 0.0, "H8": 0.01, "H9": 0.01}, "work_function_eV": {"clean": 5.81, "with_it": 5.27}, "d_band_centre_of_the_bonded_atoms_when_clean_eV": -2.02, "largest_move_of_a_slab_atom_Å": 0.06, "wavenumbers_cm-1": "62 101 132 215 261 363 413 531 658 859 881 947 994 1025 1083 1144 1277 1339 1375 1402 1415 2851 2916 2931 2938 3006 3010", "poses_and_their_eV_above_it_on_the_structures_mesh": [["C to 1 Ir (×2)", 0.0], ["C to 2 Ir (×2); H to 1 Ir (×2)", 0.32]], "structure_Å": "C1 0.00 0.00 2.10; H2 -0.48 -0.89 2.53; H3 -0.43 0.92 2.53; C4 1.49 -0.04 2.14; H5 1.87 -1.03 2.44; C6 2.16 1.08 2.92; H7 1.85 2.07 2.55; H8 1.86 1.01 3.98; H9 3.26 1.02 2.87; Ir(s) -0.63 -0.02 0.05; Ir(s) 2.06 -0.02 0.06"}, "run_times": ["a search for a fragment's poses with the learned potential PET-MAD (89 atoms): 679 s on 16 vCPUs (Intel Xeon).", "relaxations with a learned potential, and not DFT (89 atoms): 19 s on one shared H100.", "rev-vdW-DF2 relaxation of a slab, 6 runs (80 to 89 atoms): 58 to 376 s each on 16 vCPUs (AMD EPYC, Intel Xeon).", "rev-vdW-DF2 single point on a slab, with a search for lower electronic states, 3 runs (80 to 89 atoms): 29 to 641 s each on 16 vCPUs (AMD EPYC).", "r²SCAN+rVV10 single point on a slab, with a search for lower electronic states, 2 runs (80 to 89 atoms): 193 to 322 s each on 16 vCPUs (AMD EPYC).", "optB88-vdW single point on a slab, with a search for lower electronic states, 2 runs (80 to 89 atoms): 49 to 208 s each on 16 vCPUs (AMD EPYC, Intel Xeon).", "RPBE single point on a slab, with a search for lower electronic states, 2 runs (80 to 89 atoms): 56 to 92 s each on 16 vCPUs (AMD EPYC).", "rev-vdW-DF2 force constants of an adsorbate by finite differences in the DFT code, 2 runs (89 atoms): 1,225 to 3,053 s each on 16 vCPUs (Intel Xeon)."]}